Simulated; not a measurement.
{"formula": "ZnGa6Al", "space_group": "C2/m", "property": "electric field gradients and quadrupole couplings", "method": {"name": "r²SCAN", "program": "dft", "known_error": "In our tests on 74 crystals, 83 quadrupole couplings of various elements lay typically 10% from the measured ones, and within 25% four times in five, though small ones can be far off."}, "notes": ["The gradients are for atoms at rest. Vzz is the tensor's principal value of largest size. A coupling is the size of eQVzz/h, for the isotope's tabulated quadrupole moment Q (Stone, IAEA, INDC(NDS)-0833, 2021). A site's number counts its element's sites in the structure's order."], "caution": "Some of these results are doubtful; see the notes after them.", "values": {"sites": {"Zn": {"Vzz_1e21_V_per_m2": 3.93, "asymmetry": 0.22, "isotope": "67Zn", "quadrupole_coupling_size_MHz": 11.6, "highest_NQR_line_MHz": 3.45}, "Ga1": {"Vzz_1e21_V_per_m2": 5.7, "asymmetry": 0.99, "isotope": "69Ga", "quadrupole_coupling_size_MHz": 23.6, "highest_NQR_line_MHz": 13.6}, "Ga2": {"Vzz_1e21_V_per_m2": -1.65, "asymmetry": 0.97, "isotope": "69Ga", "quadrupole_coupling_size_MHz": 6.82, "highest_NQR_line_MHz": 3.9}, "Al": {"Vzz_1e21_V_per_m2": 1.86, "asymmetry": 0.55, "Vzz_axis": "at 85° to its shortest bond (to Ga)", "isotope": "27Al", "quadrupole_coupling_size_MHz": 6.6, "highest_NQR_line_MHz": 1.88}}}, "structure": {"cell": {"a": 7.202, "b": 10.441, "c": 5.405, "beta": 135.22}, "sites": [["Zn", "2a", 0, 0, 0], ["Ga", "4i", 0.4972, 0, 0.248], ["Ga", "8j", 0, 0.2205, 0.7519], ["Al", "2c", 0, 0, 0.5]], "relaxed_in": "r²SCAN", "starting_structure": "a calculated one from the Alexandria database"}, "ground_state": {"method": "r²SCAN", "program": "dft", "energy_above_hull_meV_per_atom": 94, "magnetic_order": "none"}, "notes_on_the_results": {"notes": ["By Löwdin's projections, Al's p orbital along the axis of Vzz holds 0.61 electrons, and the two across it 0.75 each on average. These counts move charge from anions to cations, so they compare only between sites with like neighbours, and to about 0.03 electron. In our tests an imbalance of under 0.2 electron followed the gradient poorly.", "At Zn, Ga1 and Ga2, a coarser mesh of k-points may change the gradient by up to a quarter, or by 0.04 × 10²¹ V/m² where it is small.", "Where the asymmetry is near 1, Vzz's sign and axis say little."]}, "run_times": {"this_property": ["r²SCAN single point with electric field gradients, 2 runs (8 atoms): 12 s (1,296 k-points) and 44 s (2,880 k-points) on 16 vCPUs.", "r²SCAN single point (8 atoms, 600 k-points): 21 s on 16 vCPUs (Intel Xeon).", "Together these used 21 vCPU-minutes."]}}